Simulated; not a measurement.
{"formula": "YbPO4", "space_group": "I4_1/amd", "property": "a calculation that gave no result", "of": "the optical frequencies, with the atoms that move in each", "method": {"name": "lattice dynamics at Γ, starting from the crystal as relaxed in PBE0", "program": "our DFT code", "in_general": "The harmonic frequencies at the zone centre of the primitive cell are calculated in the ground state's own method and magnetic order, for a metal or an insulator. They leave out the longitudinal shift, anharmonicity and the rest of the zone, so they can't show that a crystal is stable. Against 15 or more crystals' measurements, r²SCAN's and HSE06's highest frequency was typically 2 or 3% off, more if soft. Our DFT code gives the force constants, or VASP the forces on displaced atoms, from which our own scripts take them. The scripts impose the crystal's symmetry and the acoustic sum rule, and find the modes."}, "notes": ["Its times may leave out other runs that it had begun."], "structure": {"origin_choice": 2, "cell": {"a": 6.844, "c": 5.967}, "sites": [["Yb", "4a", 0, 0.75, 0.125], ["P", "4b", 0, 0.25, 0.375], ["O", "16h", 0, 0.0748, 0.2137]], "relaxed_in": "PBE0", "starting_structure": "a measured one from the Crystallography Open Database"}, "notes_on_the_results": {"notes": ["The electrons, or their response, did not reach self-consistency."]}, "run_times": {"this_calculation": ["Our DFT code, PBE0 DFPT Γ-point phonons with their ground state, with its SCF unconverged, 2 runs (24 atoms, 18 k-points, spin-polarised): 45 s to 4.0 min each on 32 vCPUs."]}}